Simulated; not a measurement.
{"formula": "VWO4", "space_group": "Pna2_1", "property": "a calculation that gave no result", "of": {"calculation": "magnetocrystalline anisotropy", "settings": {"functional": "r2SCAN", "self-consistent": false}}, "method": {"name": "magnetocrystalline anisotropy, for the crystal as relaxed in r²SCAN+U (U = 1 eV on V and 3 eV on W)", "program": "dft"}, "notes": ["The remaining notes are on the crystal's structure and ground state.", "The gap in r²SCAN+U may be too narrow, but a U on Mo or W can also open a gap in a crystal that is really a metal.", "The magnetic orders were compared without spin–orbit coupling, which is strong on W, and can change which is lowest.", "r²SCAN+U can choose the wrong magnetic order, or give one to a crystal that really has none."], "structure": {"cell": {"a": 4.9, "b": 11.558, "c": 4.509}, "sites": [["V", "4a", 0.2492, 0.1865, 0], ["W", "4a", 0.2469, 0.9278, 0.0039], ["O", "4a", 0.072, 0.0585, 0.7689], ["O", "4a", 0.077, 0.3131, 0.759], ["O", "4a", 0.0796, 0.5571, 0.7312], ["O", "4a", 0.0883, 0.8173, 0.7508]], "relaxed_in": "r²SCAN+U (U = 1 eV on V and 3 eV on W)", "starting_structure": "a calculated one from the Materials Project"}, "ground_state": {"method": "r²SCAN+U", "program": "dft", "energy_above_hull_meV_per_atom": 48, "magnetic_order": "ferromagnetic"}, "notes_on_the_results": {"notes": ["The anisotropy is not settled, since the spins' response to spin–orbit coupling comes out unstable. An unstable response may be the method's fault, or the calculated collinear order may be no minimum.", "The remaining notes are on the crystal's structure and ground state.", "The crystal's structure is within 0.1 Å of space group Pbcn.", "The crystal's relaxation began in space group P1 with 24 atoms in the primitive cell, and ended within 0.03 Å of the higher symmetry of space group Pna2_1.", "The crystal lies 48 meV per atom above another structure of this formula, one built by analogy with a form of CrWO₄, in space group Cmmm."]}, "run_times": {"this_calculation": ["r²SCAN single point with force-theorem magnetic anisotropy, stopped by an error, 3 runs (24 atoms, 72 k-points, spin-polarised): 1.7 to 3.1 min each on 16 vCPUs (AMD EPYC), summing to 6.5 min."]}}